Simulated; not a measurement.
{"formula": "C2H12B2N2", "space_group": "P2_1/c", "property": "band gap", "method": {"name": "HSE06, without phonons or spin–orbit coupling, but for the values that name the coupling", "program": "dft", "known_error": "In our tests on crystals of molecules or rare-gas atoms, HSE06's gap was 2 to 4.6 eV narrower than our G₀W₀'s and 3.8 narrower than one measured band gap, though 0.3 above one edge of absorption."}, "notes": ["HSE06's band edges were sought on its k-mesh, at points where the ground state's bands lie at or near their edges, and where its own levels pointed to a narrower gap. So a place that symmetry doesn't fix is usually taken from those bands, and is only rough.", "Coordinates of k are in the reciprocal axes of the conventional cell."], "structure": {"cell": {"a": 4.498, "b": 6.703, "c": 9.601, "beta": 117.6}, "sites": [["C", "4e", 0.0547, 0.2176, 0.0474], ["H", "4e", 0.0354, 0.6413, 0.9289], ["H", "4e", 0.1766, 0.7282, 0.1934], ["H", "4e", 0.2111, 0.5187, 0.3422], ["H", "4e", 0.2697, 0.0836, 0.3033], ["H", "4e", 0.2995, 0.2472, 0.0529], ["H", "4e", 0.4117, 0.6494, 0.6346], ["B", "4e", 0.0679, 0.0458, 0.1676], ["N", "4e", 0.1723, 0.66, 0.6201]], "relaxed_in": "r²SCAN+rVV10", "starting_structure": "a measured one from the Crystallography Open Database"}, "values": {"band_gap_eV": 7.61, "gap_type": "indirect", "valence_top_at": "zone-boundary point k = (0.5, 0.5, −0.5)", "conduction_bottom_at": "near k = (0, 0.44, 0)", "least_direct_gap_eV": 7.74, "least_direct_gap_at": "near k = (0.26, 0, −0.53)", "band_gap_with_spin_orbit_eV": 7.61}, "ground_state": {"method": "r²SCAN+rVV10", "program": "dft", "energy_above_hull_meV_per_atom": 205, "band_gap_eV": 6.6, "magnetic_order": "none"}, "notes_on_the_results": {"notes": ["Spin–orbit coupling doesn't change the gap in r²SCAN on this structure, and so is taken not to change HSE06's.", "The remaining notes are on the crystal's structure and ground state.", "Its volume ends 6% smaller than in the measured structure from which it began. The calculation leaves out thermal and zero-point expansion."]}, "run_times": {"this_property": ["HSE06 single point with band energies (36 atoms, 24 k-points, bands at 8 k-points): 12 s on 16 vCPUs (AMD EPYC).", "r²SCAN single point (36 atoms, 40 k-points): 9 s on 4 vCPUs (AMD EPYC).", "r²SCAN single point (36 atoms, 144 k-points): 6 s on 16 vCPUs (AMD EPYC).", "r²SCAN single point with band energies, 3 runs (36 atoms, 40 k-points): from 5 s (bands at 10 k-points) to 7 s (bands at 41 k-points) on 16 vCPUs (AMD EPYC), summing to 19 s.", "r²SCAN+SOC single point with band energies (36 atoms, 40 k-points, with a search for the band edges over many further k-points): 14 s on 16 vCPUs (AMD EPYC).", "Together these used 14 vCPU-minutes.", "Of these, the runs added for a study of the band edges with spin–orbit coupling (methods run: r²SCAN, r²SCAN+SOC) used 11 vCPU-minutes.", "A calculation may also rest on runs that weren't added for it."]}}